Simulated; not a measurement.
{"formula": "Hg2BrF3", "space_group": "C2/m", "property": "effective masses", "method": {"name": "r²SCAN+rVV10 without spin–orbit coupling or phonons, as the bare bands' conductivity masses, averaged over each edge's carriers at 300 K", "program": "The DFT code and BoltzTraP2 26.3.1", "known_error": "We have no test on bands as narrow as its holes', whose masses depend strongly on the functional, and whose real carriers often hop as small polarons, while in our tests the electrons' masses of 12 semiconductors were 8% off HSE06's."}, "notes": ["The layers lie in the ab plane.", "A carrier's mass is the harmonic mean over directions.", "The distance to the next band is the least at one k-point, among the states within 0.1 eV of the edge.", "Spin–orbit coupling on its heavy atoms can change the masses markedly.", "Coordinates of k are in the reciprocal axes of the conventional cell.", "The remaining notes are on the crystal's structure and ground state.", "The gap of a halide in r²SCAN+rVV10 is typically 25 to 35% too narrow, by our tests."], "caution": "Some of these results are doubtful; see the notes after them.", "values": {"electron_mass_mₑ": 0.32, "electron_masses_by_direction_mₑ": {"at 10° from a": 0.23, "at 10° from the normal to the ab plane": 0.35, "along b": 0.44}, "electron_mass_within_layers_mₑ": 0.31, "electron_density_of_states_mass_mₑ": 0.33, "effective_density_of_conduction_states_at_300_K_per_cm3": 4.7e+18, "conduction_bottom_at": "Γ", "distance_to_the_next_conduction_band_eV": 2.57, "hole_mass_mₑ": 4.1, "hole_masses_by_direction_mₑ": {"at 9° from [10−1]": 3.2, "along b": 4.2, "at 15° from [101]": 5.8}, "hole_mass_within_layers_mₑ": 4.0, "hole_density_of_states_mass_mₑ": 8.3, "effective_density_of_valence_states_at_300_K_per_cm3": 6e+20, "valence_top_at": "near k = (1.01, 0.27, −0.46)", "distance_to_the_next_valence_band_eV": 0.01}, "structure": {"cell": {"a": 12.984, "b": 4.03, "c": 8.659, "beta": 110.03}, "sites": [["Hg", "4i", 0.1135, 0, 0.3925], ["Hg", "4i", 0.3495, 0, 0.2052], ["Br", "4i", 0.145, 0, 0.0817], ["F", "4i", 0.0825, 0, 0.6468], ["F", "4i", 0.309, 0, 0.4649], ["F", "4i", 0.478, 0, 0.7494]], "relaxed_in": "r²SCAN+rVV10", "starting_structure": "a calculated one from the Alexandria database"}, "ground_state": {"method": "r²SCAN+rVV10", "program": "dft", "energy_above_hull_meV_per_atom": 15, "magnetic_order": "none"}, "notes_on_the_results": {"notes": ["HSE06 puts the valence top at zone-boundary point k = (1, 0, −0.5), so the holes' masses may differ from these.", "The remaining notes are on the crystal's structure and ground state.", "The crystal's relaxation began in space group P-1 with 12 atoms in the primitive cell, and ended within 0.03 Å of the higher symmetry of space group C2/m."]}, "run_times": {"this_property": ["r²SCAN+rVV10 single point with band energies, 5 runs (12 atoms, 60 k-points): from 9 s (bands at 262 k-points) to 20 s (bands at 320 k-points) on 16 vCPUs (Intel Xeon), summing to 79 s.", "r²SCAN+rVV10 single point with band energies (12 atoms, 60 k-points, bands at 1 k-point): 19 s on 4 vCPUs (Intel Xeon).", "BoltzTraP2, band interpolation and Boltzmann transport (12 atoms, 5 bands, 638 irreducible k-points): 10 s on 4 vCPUs (AMD EPYC).", "Together these used 23 vCPU-minutes."]}}